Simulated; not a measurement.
{"formula": "RbInW2O8", "space_group": "P-3m1", "property": "relaxed structure and formation energy", "method": {"name": "r²SCAN", "program": "dft", "known_error": "On oxides and halides in our tests, it missed measured formation enthalpies by 0.07 eV per atom and volumes by 1% on average. Its competing phases and elements may have used any of our builds. Put on one zero, their energies agreed within 0.13 meV per atom in nine of ten, but about one magnetic run in fifty ended in another state."}, "notes": ["The values with spin–orbit coupling rest on a further run, with no atom moved. All the others leave it out.", "The hull is built from a list of measured and predicted phases of these elements, in the same method. Most of those were relaxed by a learned potential and then loosely by DFT, which in a few left the potential's cell as it was.", "In our tests the cohesive energies of 22 transition metals missed by 0.4 eV per atom on average, and a compound carries its elements' errors in proportion.", "A label such as O1 counts that element's sites, in the structure's order.", "The formation energy is relative to bcc Rb, tetragonal In, bcc W and O₂ molecules.", "A real form can lie above another if it is made at high pressure or temperature. DFT can also misrank two forms, as r²SCAN puts rutile above anatase, and hcp Co above bcc.", "In a wide-gap oxide of Ti, V, Nb, Ta, Mo or W, the gap in r²SCAN is typically 0 to 15% below the measured edge of absorption, by our tests."], "caution": "Some of these results are doubtful; see the notes after them.", "values": {"formation_energy_eV_per_atom": -2.248, "energy_above_hull_meV_per_atom": 18, "cohesive_energy_eV_per_atom": 5.73, "band_gap_eV": 5.24, "gap_is_direct": false, "least_direct_gap_eV": 5.26, "density_g_per_cm3": 5.1, "volume_Å3_per_atom": 18.89, "magnetic_order": "none", "formation_energy_with_spin_orbit_eV_per_atom": -2.239, "band_gap_with_spin_orbit_eV": 5.2, "least_direct_gap_with_spin_orbit_eV": 5.22, "dimensions_of_bonding": 3, "is_polar": false, "nearest_neighbours_Å": {"W–O": 1.74, "In–O": 2.13, "Rb–O": 3.02}, "neighbours": {"Rb": "12 O (6 at 3.02 and 6 at 3.40 Å)", "In": "6 O at 2.13 Å [InO₆ octahedron]", "W": "4 O (1 at 1.74 and 3 at 1.79 Å) [WO₄ tetrahedron]", "O1": "1 W at 1.74 Å and 3 Rb at 3.40 Å", "O2": "1 W at 1.79 Å, 1 In at 2.13 Å (W–O–In 161°) and 1 Rb at 3.02 Å"}, "shortest_distances_of_other_pairs_Å": {"Rb–In": 3.79, "In–W": 3.86, "Rb–W": 3.91}, "lowest_mixture_of_other_formulas": [{"formula": "Rb2W4O13", "space_group": "P1", "share_of_atoms": 0.792, "formation_energy_eV_per_atom": -2.375, "structure_is_by_analogy": true}, {"formula": "In2O3", "space_group": "Ia-3", "share_of_atoms": 0.208, "formation_energy_eV_per_atom": -1.851, "structure_is_from": "the Materials Project"}], "energy_above_that_mixture_meV_per_atom": 18}, "measured": ["Measured: volume 18.70 Å³/atom (diffraction)."], "structure": {"cell": {"a": 5.875, "c": 7.584}, "sites": [["Rb", "1a", 0, 0, 0], ["In", "1b", 0, 0, 0.5], ["W", "2d", "1/3", "2/3", 0.2564], ["O", "2d", "1/3", "2/3", 0.0274], ["O", "6i", 0.1664, 0.8336, 0.3298]], "relaxed_in": "r²SCAN", "before_relaxation": {"source": "a calculated one from the Materials Project", "space_group": "P-3m1", "cell": {"a": 5.979, "c": 7.907}, "sites": [["Rb", "1a", 0, 0, 0], ["In", "1b", 0, 0, 0.5], ["W", "2d", "1/3", "2/3", 0.2643], ["O", "2d", "1/3", "2/3", 0.0397], ["O", "6i", 0.1654, 0.8346, 0.3346]]}}, "notes_on_the_results": {"notes": ["A learned potential took the relaxation's first steps, and DFT finished it. Its relaxation looked for no distortion of lower symmetry, except any that an order of spins or orbitals brings. A separate calculation of its harmonic phonons, in the same method, gave an imaginary mode. That may mean that the crystal would distort at 0 K. These values are for the structure as given.", "Through its 6 O, In shares corners with 6 W. Through its 4 O, W shares corners with 3 In. That count leaves out Rb.", "Another structure of this formula, one built by analogy with a form of RbGdW₂O₈, in space group C2/c, lies 17 meV per atom below the crystal. That structure has a formation energy of −2.266 eV per atom and 13.0 Å³ per atom, and is listed with 24 atoms in its primitive cell. On its own mesh of k-points, that structure's gap is 3.7 eV in r²SCAN.", "The relaxed crystal is itself among the listed phases, one from the Materials Project, and the Materials Project or the COD lists a sample in its space group.", "No moments survive from a start with parallel spins.", "The band gap is indirect, from M to a point near k = (0.4, 0, 0.38). The least direct gap lies at M. Here k is in the reciprocal axes of the conventional cell."]}, "run_times": {"relaxation_and_ground_state": ["r²SCAN single point, 3 runs (12 atoms): from 6 s (36 k-points) to 10 s (240 k-points) on 4 vCPUs (AMD EPYC), summing to 23 s.", "r²SCAN relaxation (12 atoms, 48 k-points, 5 steps): 9 s on 4 vCPUs (AMD EPYC).", "r²SCAN single point with band energies, 2 runs (12 atoms, 48 k-points): 8 s (bands at 19 k-points) and 13 s (bands at 39 k-points) on 4 vCPUs (AMD EPYC).", "r²SCAN+SOC single point with band energies (12 atoms, 36 k-points, bands at 9 k-points): 5 s on 16 vCPUs (AMD EPYC).", "Together these used 4.9 vCPU-minutes."]}}